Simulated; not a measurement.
{"formula": "Nb3Sn", "space_group": "Pm-3n", "property": "an error bar on a formation energy", "method": {"name": "BEEF-vdW's ensemble, starting from the crystal as relaxed in r²SCAN", "program": "VASP 6.6.1", "settings": {"compare": "elements"}, "run_in": "BEEF-vdW", "as_run": ["Energies in BEEF-vdW, by VASP. Each spread is one standard deviation over its ensemble of functionals, with the structures and densities held.", "The crystal was relaxed again in BEEF-vdW, from its ground state's magnetic order, and its volume grew by 1.3% and it lost its moments."], "by_quantity": ["formation energy: BEEF-vdW, with its ensemble's spread"], "in_general": "The crystal, its elements and competing phases are relaxed in BEEF-vdW, a trained functional with an ensemble of variants (Wellendorff et al., 2012). Of our 124 nonmagnetic compounds, 65% had a measured enthalpy within one spread. BEEF-vdW's formation enthalpies were 0.18 eV per atom too shallow for insulators, 0.12 for carbides, nitrides and borides, and about right for intermetallics. The spread misses errors that all variants share, as in NiO. VASP gives the energies, their parts, forces and stresses, and ASE makes the ensemble's members from the parts. Our own scripts step the structures to their minima, take differences between phases, and work out the members' spread and shares."}, "notes": ["Energies in BEEF-vdW, by VASP. Each spread is one standard deviation over its ensemble of functionals, with the structures and densities held.", "It wasn't set against any competing phase.", "All the ensemble's functionals are GGAs, so its spread leaves out what a U or exact exchange would do to d or f electrons with moments. Our 124 test compounds had no moments."], "structure": {"cell": {"a": 5.304}, "sites": [["Nb", "6c", 0.25, 0, 0.5], ["Sn", "2a", 0, 0, 0]], "relaxed_in": "r²SCAN", "starting_structure": "a measured one from the Crystallography Open Database"}, "values": {"formation_energy_in_BEEF-vdW_in_eV_per_atom": -0.153, "spread_of_the_formation_energy_over_BEEF-vdW's_ensemble_in_eV_per_atom": 0.109}, "notes_on_the_results": {"notes": ["The crystal was relaxed again in BEEF-vdW, from its ground state's magnetic order, and its volume grew by 1.3% and it lost its moments.", "Formation energy: −0.153 eV per atom, with a spread of 0.109, from bcc Nb (space group Im-3m) and grey Sn (space group Fd-3m)."], "on_the_method": {"uncertainty_of_the_calculation": {"formation energy": "0.11 eV per atom"}}}, "run_times": {"this_calculation": ["VASP, BEEF-vdW single point, 4 runs (8 atoms): from 40 s (32 k-points, spin-polarised, light settings) to 2.4 min (500 k-points, spin-polarised) on 16 vCPUs (Intel Xeon), summing to 6.6 min.", "The learned potential PET-OMat, finite-difference Hessian to precondition DFT's relaxation (8 atoms): 9 s on 4 vCPUs (Intel Xeon).", "VASP, BEEF-vdW relaxation (8 atoms, 128 k-points, 3 steps): 3.2 min on 16 vCPUs (AMD EPYC).", "VASP, BEEF-vdW single point with its error ensemble, 3 runs: from 22 s (1 atom, 19×19×19 k-mesh) to 2.1 min (8 atoms, 500 k-points) on 16 vCPUs (AMD EPYC), summing to 3.0 min.", "Together these used 3.4 vCPU-hours."]}}